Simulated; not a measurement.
{"formula": "Fe(N2H5)2(SO4)2", "space_group": "P-1", "property": "infrared spectrum", "method": {"name": "r²SCAN+U+rVV10 (U = 2.5 eV on Fe), from the harmonic vibrations at Γ and the Born charges, with those charges from Berry phases, and with the electronic permittivity in HSE06", "program": "dft", "known_error": "In our tests of r²SCAN on 200 measured infrared and Raman lines of 41 crystals, half of the frequencies were within 1.6% and nine in ten within 7%, soft ones worst, but no intensity was compared with a measurement; none of those tests was on a magnet."}, "notes": ["In our tests HSE06's electronic permittivity was 5% below the measured one in MnO, and 7 to 25% below PBEsol+U's in four oxides.", "By symmetry, the optical modes are 36Ag, seen in Raman spectra alone; and 36Au, seen in infrared spectra alone.", "Only a few kinds of bond are examined in naming a mode's motion, so it may also stretch others.", "The lines are at their harmonic, transverse frequencies. Stability away from Γ wasn't calculated. Intensities are areas, averaged over directions and for a mole of the formula as it's written. A relative one has the largest as 100, and is null where symmetry forbids the line. Only the main shares of the kinetic energy are given.", "Harmonic stretches of bonds to H lie several per cent above the real ones.", "The remaining notes are on the crystal's structure and ground state.", "In our tests on oxides, the gap in r²SCAN with a U missed measured ones by 0.5 eV on average, and was about as often too wide as too narrow.", "r²SCAN+U+rVV10 can choose the wrong magnetic order, or give one to a crystal that really has none."], "caution": "Some of these results are doubtful; see the notes after them.", "structure": {"cell": {"a": 5.353, "b": 5.735, "c": 7.339, "alpha": 93.1, "beta": 105.19, "gamma": 99.14}, "sites": [["Fe", "1a", 0, 0, 0], ["N", "2i", 0.0661, 0.8288, 0.2617], ["N", "2i", 0.2573, 0.6737, 0.2873], ["H", "2i", 0.1053, 0.274, 0.7304], ["H", "2i", 0.1271, 0.9434, 0.3826], ["H", "2i", 0.2064, 0.5451, 0.1752], ["H", "2i", 0.2751, 0.5969, 0.4144], ["H", "2i", 0.4351, 0.7776, 0.2903], ["S", "2i", 0.3656, 0.7455, 0.7799], ["O", "2i", 0.178, 0.7244, 0.8984], ["O", "2i", 0.3052, 0.5267, 0.6477], ["O", "2i", 0.3411, 0.9534, 0.6708], ["O", "2i", 0.3618, 0.2338, 0.095]], "relaxed_in": "r²SCAN+U+rVV10 (U = 2.5 eV on Fe)", "starting_structure": "a measured one from the Crystallography Open Database"}, "values": {"infrared_active_lines": 36, "strongest_line_cm-1": 3087, "its_intensity_km_per_mol": 2532, "total_intensity_km_per_mol": 16981, "highest_polar_longitudinal_frequency_cm-1": 3468, "lines": [{"frequency_cm-1": 70, "symmetry": "Ag", "relative_intensity": null, "raman_active": true, "kinetic_energy": "O 65%, S 17%"}, {"frequency_cm-1": 95, "symmetry": "Ag", "relative_intensity": null, "raman_active": true, "kinetic_energy": "O 69%, S 20%", "motion": "shifts SO₄ groups"}, {"frequency_cm-1": 106, "symmetry": "Au", "relative_intensity": 0, "raman_active": false, "kinetic_energy": "O 72%", "motion": "turns SO₄ groups"}, {"frequency_cm-1": 118, "symmetry": "Ag", "relative_intensity": null, "raman_active": true, "kinetic_energy": "O 52%, S 20%, N 18%", "motion": "shifts SO₄ groups"}, {"frequency_cm-1": 128, "symmetry": "Ag", "relative_intensity": null, "raman_active": true, "kinetic_energy": "O 77%"}, {"frequency_cm-1": 136, "symmetry": "Au", "relative_intensity": 0, "raman_active": false, "kinetic_energy": "O 71%, Fe 15%", "motion": "turns SO₄ groups"}, {"frequency_cm-1": 151, "symmetry": "Au", "relative_intensity": 2, "raman_active": false, "kinetic_energy": "O 44%, Fe 39%"}, {"frequency_cm-1": 163, "symmetry": "Au", "relative_intensity": 7, "raman_active": false, "kinetic_energy": "O 47%, Fe 26%, N 15%"}, {"frequency_cm-1": 171, "symmetry": "Ag", "relative_intensity": null, "raman_active": true, "kinetic_energy": "O 63%, N 25%"}, {"frequency_cm-1": 187, "symmetry": "Ag", "relative_intensity": null, "raman_active": true, "kinetic_energy": "N 48%, O 28%"}, {"frequency_cm-1": 206, "symmetry": "Au", "relative_intensity": 7, "raman_active": false, "kinetic_energy": "N 39%, O 22%, H 20%"}, {"frequency_cm-1": 209, "symmetry": "Ag", "relative_intensity": null, "raman_active": true, "kinetic_energy": "O 73%, N 16%", "motion": "turns SO₄ groups"}, {"frequency_cm-1": 218, "symmetry": "Au", "relative_intensity": 5, "raman_active": false, "kinetic_energy": "N 41%, Fe 29%"}, {"frequency_cm-1": 220, "symmetry": "Au", "relative_intensity": 8, "raman_active": false, "kinetic_energy": "Fe 49%, O 24%"}, {"frequency_cm-1": 234, "symmetry": "Ag", "relative_intensity": null, "raman_active": true, "kinetic_energy": "N 40%, O 31%, H 27%"}, {"frequency_cm-1": 237, "symmetry": "Au", "relative_intensity": 8, "raman_active": false, "kinetic_energy": "O 48%, N 25%"}, {"frequency_cm-1": 241, "symmetry": "Ag", "relative_intensity": null, "raman_active": true, "kinetic_energy": "N 54%, O 23%, H 16%", "motion": "shifts N₂H₅ groups"}, {"frequency_cm-1": 255, "symmetry": "Au", "relative_intensity": 12, "raman_active": false, "kinetic_energy": "N 40%, O 32%"}, {"frequency_cm-1": 285, "symmetry": "Ag", "relative_intensity": null, "raman_active": true, "kinetic_energy": "N 63%, H 18%, O 17%", "motion": "shifts N₂H₅ groups"}, {"frequency_cm-1": 306, "symmetry": "Au", "relative_intensity": 12, "raman_active": false, "kinetic_energy": "N 51%, Fe 20%, H 17%"}, {"frequency_cm-1": 367, "symmetry": "Ag", "relative_intensity": null, "raman_active": true, "kinetic_energy": "N 72%, H 25%", "motion": "turns N₂H₅ groups"}, {"frequency_cm-1": 386, "symmetry": "Au", "relative_intensity": 4, "raman_active": false, "kinetic_energy": "H 76%", "motion": "turns N₂H₅ groups"}, {"frequency_cm-1": 391, "symmetry": "Ag", "relative_intensity": null, "raman_active": true, "kinetic_energy": "H 84%", "motion": "turns N₂H₅ groups"}, {"frequency_cm-1": 399, "symmetry": "Au", "relative_intensity": 0, "raman_active": false, "kinetic_energy": "N 53%, H 24%", "motion": "turns N₂H₅ groups"}, {"frequency_cm-1": 439, "symmetry": "Ag", "relative_intensity": null, "raman_active": true, "kinetic_energy": "O 98%", "motion": "bends SO₄ groups"}, {"frequency_cm-1": 458, "symmetry": "Au", "relative_intensity": 0, "raman_active": false, "kinetic_energy": "O 90%", "motion": "bends SO₄ groups"}, {"frequency_cm-1": 459, "symmetry": "Ag", "relative_intensity": null, "raman_active": true, "kinetic_energy": "O 98%", "motion": "bends SO₄ groups"}, {"frequency_cm-1": 476, "symmetry": "Au", "relative_intensity": 1, "raman_active": false, "kinetic_energy": "O 93%", "motion": "bends SO₄ groups"}, {"frequency_cm-1": 568, "symmetry": "Ag", "relative_intensity": null, "raman_active": true, "kinetic_energy": "H 76%", "motion": "bends N₂H₅ groups"}, {"frequency_cm-1": 569, "symmetry": "Au", "relative_intensity": 11, "raman_active": false, "kinetic_energy": "H 62%, O 19%"}, {"frequency_cm-1": 592, "symmetry": "Au", "relative_intensity": 11, "raman_active": false, "kinetic_energy": "O 73%, S 22%", "motion": "bends SO₄ groups"}, {"frequency_cm-1": 600, "symmetry": "Ag", "relative_intensity": null, "raman_active": true, "kinetic_energy": "O 73%, S 19%", "motion": "bends SO₄ groups"}, {"frequency_cm-1": 611, "symmetry": "Ag", "relative_intensity": null, "raman_active": true, "kinetic_energy": "O 72%, S 22%", "motion": "bends SO₄ groups"}, {"frequency_cm-1": 615, "symmetry": "Au", "relative_intensity": 2, "raman_active": false, "kinetic_energy": "O 68%, S 21%", "motion": "bends SO₄ groups"}, {"frequency_cm-1": 635, "symmetry": "Ag", "relative_intensity": null, "raman_active": true, "kinetic_energy": "O 76%, S 20%", "motion": "bends SO₄ groups"}, {"frequency_cm-1": 636, "symmetry": "Au", "relative_intensity": 6, "raman_active": false, "kinetic_energy": "O 66%, S 17%", "motion": "bends SO₄ groups"}, {"frequency_cm-1": 986, "symmetry": "Au", "relative_intensity": 0, "raman_active": false, "kinetic_energy": "O 100%", "motion": "stretches S–O symmetrically"}, {"frequency_cm-1": 986, "symmetry": "Ag", "relative_intensity": null, "raman_active": true, "kinetic_energy": "O 96%", "motion": "stretches S–O symmetrically"}, {"frequency_cm-1": 1013, "symmetry": "Ag", "relative_intensity": null, "raman_active": true, "kinetic_energy": "N 70%", "motion": "stretches N–N"}, {"frequency_cm-1": 1014, "symmetry": "Au", "relative_intensity": 16, "raman_active": false, "kinetic_energy": "N 81%", "motion": "stretches N–N"}, {"frequency_cm-1": 1038, "symmetry": "Ag", "relative_intensity": null, "raman_active": true, "kinetic_energy": "O 40%, S 31%", "motion": "stretches S–O antisymmetrically"}, {"frequency_cm-1": 1059, "symmetry": "Au", "relative_intensity": 83, "raman_active": false, "kinetic_energy": "O 41%, S 31%, H 23%", "motion": "stretches S–O antisymmetrically"}, {"frequency_cm-1": 1072, "symmetry": "Au", "relative_intensity": 73, "raman_active": false, "kinetic_energy": "O 47%, S 37%", "motion": "stretches S–O antisymmetrically"}, {"frequency_cm-1": 1075, "symmetry": "Ag", "relative_intensity": null, "raman_active": true, "kinetic_energy": "O 39%, S 32%, H 27%", "motion": "stretches S–O antisymmetrically"}, {"frequency_cm-1": 1090, "symmetry": "Au", "relative_intensity": 80, "raman_active": false, "kinetic_energy": "O 50%, S 39%", "motion": "stretches S–O antisymmetrically"}, {"frequency_cm-1": 1113, "symmetry": "Ag", "relative_intensity": null, "raman_active": true, "kinetic_energy": "O 38%, S 30%, H 24%", "motion": "stretches S–O antisymmetrically"}, {"frequency_cm-1": 1121, "symmetry": "Au", "relative_intensity": 4, "raman_active": false, "kinetic_energy": "H 70%", "motion": "bends N₂H₅ groups"}, {"frequency_cm-1": 1163, "symmetry": "Ag", "relative_intensity": null, "raman_active": true, "kinetic_energy": "H 44%, O 28%, S 24%"}, {"frequency_cm-1": 1180, "symmetry": "Ag", "relative_intensity": null, "raman_active": true, "kinetic_energy": "H 71%", "motion": "bends N₂H₅ groups"}, {"frequency_cm-1": 1189, "symmetry": "Au", "relative_intensity": 1, "raman_active": false, "kinetic_energy": "H 71%", "motion": "bends N₂H₅ groups"}, {"frequency_cm-1": 1340, "symmetry": "Ag", "relative_intensity": null, "raman_active": true, "kinetic_energy": "H 74%, N 25%", "motion": "bends N₂H₅ groups"}, {"frequency_cm-1": 1347, "symmetry": "Au", "relative_intensity": 3, "raman_active": false, "kinetic_energy": "H 75%, N 25%", "motion": "bends N₂H₅ groups"}, {"frequency_cm-1": 1455, "symmetry": "Au", "relative_intensity": 1, "raman_active": false, "kinetic_energy": "H 80%, N 19%", "motion": "bends N₂H₅ groups"}, {"frequency_cm-1": 1458, "symmetry": "Ag", "relative_intensity": null, "raman_active": true, "kinetic_energy": "H 80%, N 20%", "motion": "bends N₂H₅ groups"}, {"frequency_cm-1": 1532, "symmetry": "Au", "relative_intensity": 11, "raman_active": false, "kinetic_energy": "H 87%", "motion": "bends N₂H₅ groups"}, {"frequency_cm-1": 1538, "symmetry": "Ag", "relative_intensity": null, "raman_active": true, "kinetic_energy": "H 89%", "motion": "bends N₂H₅ groups"}, {"frequency_cm-1": 1612, "symmetry": "Ag", "relative_intensity": null, "raman_active": true, "kinetic_energy": "H 96%", "motion": "bends N₂H₅ groups"}, {"frequency_cm-1": 1619, "symmetry": "Au", "relative_intensity": 3, "raman_active": false, "kinetic_energy": "H 96%", "motion": "bends N₂H₅ groups"}, {"frequency_cm-1": 1659, "symmetry": "Au", "relative_intensity": 2, "raman_active": false, "kinetic_energy": "H 96%", "motion": "bends N₂H₅ groups"}, {"frequency_cm-1": 1662, "symmetry": "Ag", "relative_intensity": null, "raman_active": true, "kinetic_energy": "H 96%", "motion": "bends N₂H₅ groups"}, {"frequency_cm-1": 1677, "symmetry": "Ag", "relative_intensity": null, "raman_active": true, "kinetic_energy": "H 98%", "motion": "bends N₂H₅ groups"}, {"frequency_cm-1": 1678, "symmetry": "Au", "relative_intensity": 8, "raman_active": false, "kinetic_energy": "H 97%", "motion": "bends N₂H₅ groups"}, {"frequency_cm-1": 3066, "symmetry": "Ag", "relative_intensity": null, "raman_active": true, "kinetic_energy": "H 93%", "motion": "stretches N–H"}, {"frequency_cm-1": 3087, "symmetry": "Au", "relative_intensity": 100, "raman_active": false, "kinetic_energy": "H 93%", "motion": "stretches N–H"}, {"frequency_cm-1": 3185, "symmetry": "Ag", "relative_intensity": null, "raman_active": true, "kinetic_energy": "H 93%", "motion": "stretches N–H"}, {"frequency_cm-1": 3190, "symmetry": "Au", "relative_intensity": 93, "raman_active": false, "kinetic_energy": "H 93%", "motion": "stretches N–H"}, {"frequency_cm-1": 3332, "symmetry": "Au", "relative_intensity": 40, "raman_active": false, "kinetic_energy": "H 94%", "motion": "stretches N–H"}, {"frequency_cm-1": 3332, "symmetry": "Ag", "relative_intensity": null, "raman_active": true, "kinetic_energy": "H 94%", "motion": "stretches N–H"}, {"frequency_cm-1": 3413, "symmetry": "Au", "relative_intensity": 26, "raman_active": false, "kinetic_energy": "H 93%", "motion": "stretches N–H"}, {"frequency_cm-1": 3416, "symmetry": "Ag", "relative_intensity": null, "raman_active": true, "kinetic_energy": "H 93%", "motion": "stretches N–H"}, {"frequency_cm-1": 3452, "symmetry": "Ag", "relative_intensity": null, "raman_active": true, "kinetic_energy": "H 93%", "motion": "stretches N–H"}, {"frequency_cm-1": 3456, "symmetry": "Au", "relative_intensity": 27, "raman_active": false, "kinetic_energy": "H 93%", "motion": "stretches N–H"}]}, "ground_state": {"method": "r²SCAN+U+rVV10", "program": "dft", "energy_above_hull_meV_per_atom": 88, "magnetic_order": "antiferromagnetic"}, "notes_on_the_results": {"notes": ["The second strongest line, at 3190 cm⁻¹, is 93% as strong as the strongest, so a small error could make them change places.", "The Born charges, as means over directions and each element's atoms, are 2.26 for Fe, −0.46 for N, 0.49 for H, 3.57 for S and −1.55 for O. A line's dipole needn't follow from the mean Born charges, since their principal values run from 1.76 to 2.87 for Fe, from −0.76 to −0.11 for N, from 0.17 to 1.24 for H and from −2.78 to −0.91 for O."]}, "run_times": {"this_property": ["r²SCAN+U+rVV10 finite-difference Γ-point phonons with their ground state (50 atoms, 24 k-points, spin-polarised): 20 min on 16 vCPUs (AMD EPYC).", "r²SCAN+U+rVV10 single point with Berry-phase polarisation, 76 runs (50 atoms, 36 k-points, spin-polarised): 14 s to 1.7 min each on 16 vCPUs, summing to 54 min.", "HSE06 single point (50 atoms, 8 k-points, spin-polarised): 6.0 min on 16 vCPUs (AMD EPYC).", "HSE06 DFPT permittivity and Born charges with their ground state (50 atoms, 8 k-points, further k-points of its own for the field's response, spin-polarised): 6.3 min on 32 vCPUs (Intel Xeon).", "Together these used 25 vCPU-hours."]}}